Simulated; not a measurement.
{"formula": "ZnGeP2", "space_group": "I-42d", "property": "the elastic constants, and the bulk, shear and Young's moduli", "method": {"name": "small strains, starting from the crystal as relaxed in r²SCAN+D4", "program": "our DFT code", "run_in": "r²SCAN+D4", "as_run": ["Our DFT code strained the relaxed crystal, in r²SCAN+D4."], "in_general": "The cell is strained slightly along each independent direction, its atoms are relaxed, and the elastic constants are read from the stresses, in the ground state's own method and magnetic order. The moduli are Hill's means for a dense polycrystal at 0 K. They say how a perfect crystal gives at first, and nothing of when it yields or breaks. Our DFT code, VASP or ABINIT gives the forces and stresses, and our own scripts fit the constants to them. Outside our DFT code they also relax the atoms, and they correct VASP's stress for its cutoff."}, "notes": ["Our DFT code strained the relaxed crystal, in r²SCAN+D4."], "structure": {"cell": {"a": 5.427, "c": 10.691}, "sites": [["Zn", "4a", 0, 0, 0], ["Ge", "4b", 0, 0, 0.5], ["P", "8d", 0.2539, 0.25, 0.125]], "relaxed_in": "r²SCAN+D4", "starting_structure": "a measured one from the Crystallography Open Database"}, "values": {"bulk_modulus_in_GPa": 87, "shear_modulus_in_GPa": 56, "Young's_modulus_in_GPa": 138}, "notes_on_the_results": {"notes": ["Elastic constants in GPa (atoms relaxed under strains of about 1%, x along a and y in the plane of a and b): C₁₁ = 138, C₁₂ = 59.9, C₁₃ = 61.9, C₃₃ = 138, C₄₄ = 72.4, C₆₆ = 71.3.", "A polycrystal, by Hill's mean: bulk modulus 86.9 GPa, shear modulus 56.0 GPa, Young's modulus 138 GPa, Poisson's ratio 0.23.", "A scan of these strained cells with the program dftd4 found no sharp step in D4."]}, "run_times": {"this_calculation": ["Our DFT code, r²SCAN+D4 relaxation in a fixed cell for the elastic constants, 2 runs (8 atoms, 147 k-points, 5 steps): 13 to 23 s each on 16 vCPUs.", "Our DFT code, r²SCAN+D4 relaxation in a fixed cell for the elastic constants, 3 runs (8 atoms, 147 k-points): from 22 s (2 steps) to 45 s (5 steps) on 4 vCPUs, summing to 98 s.", "dftd4, D4 dispersion coefficients under strain (8 atoms): 1 s on 4 vCPUs (Intel Xeon).", "Together these used 16 vCPU-minutes."]}}